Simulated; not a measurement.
{"formula": "In6S7", "space_group": "P2_1/m", "property": "band gap", "method": {"name": "HSE06, without phonons or spin–orbit coupling, but for the values that name the coupling", "program": "dft"}, "notes": ["Coordinates of k are in the reciprocal axes of the conventional cell."], "values": {"band_gap_eV": 0.81, "gap_type": "direct", "valence_top_at": "zone-boundary point k = (0, 0, 0.5)", "conduction_bottom_at": "zone-boundary point k = (0, 0, 0.5)", "least_direct_gap_eV": 0.81, "band_gap_with_spin_orbit_eV": 0.81}, "measured": ["The measured band gap is 0.93 eV, a direct gap, at an unstated temperature, by optical spectroscopy, taken here to be of the form with space group P2_1/m (Ho et al., Applied Physics Letters, 2012).", "Another published value of the band gap is 0.64 eV, at an unstated temperature, from electrical transport measurements, on a single crystal, taken here to be of the form with space group P2_1/m (Gamal, Crystal Research and Technology, 1997).", "A measured gap includes the effects of vibrations and of spin–orbit coupling, which usually narrow it, and an optical one is lower again by the exciton's binding. Where the gap is indirect, a value that isn't said to be direct or indirect may be the lowest direct gap.", "Measured: band gap 0.75 eV (intrinsic dark conductivity).", "Measured: band gap 0.64 eV (single crystal, electrical conductivity and Hall coefficient against temperature)."], "structure": {"cell": {"a": 9.168, "b": 3.906, "c": 17.39, "beta": 101.98}, "sites": [["In", "2e", 0.0239, 0.25, 0.1035], ["In", "2e", 0.0711, 0.25, 0.6238], ["In", "2e", 0.327, 0.25, 0.9689], ["In", "2e", 0.4719, 0.25, 0.7768], ["In", "2e", 0.6442, 0.25, 0.4531], ["In", "2e", 0.8172, 0.25, 0.6875], ["S", "2e", 0.1163, 0.25, 0.8485], ["S", "2e", 0.1671, 0.25, 0.4971], ["S", "2e", 0.2381, 0.25, 0.2286], ["S", "2e", 0.537, 0.25, 0.0894], ["S", "2e", 0.5583, 0.25, 0.5898], ["S", "2e", 0.7511, 0.25, 0.324], ["S", "2e", 0.8313, 0.25, 0.9675]], "relaxed_in": "r²SCAN", "starting_structure": "a measured one from the Crystallography Open Database"}, "ground_state": {"method": "r²SCAN", "program": "dft", "energy_above_hull_meV_per_atom": 23, "band_gap_eV": 0.46, "magnetic_order": "none"}, "notes_on_the_results": {"notes": ["Spin–orbit coupling doesn't change the gap in r²SCAN on this structure, and so is taken not to change HSE06's."], "on_the_method": {"known_error": "In our tests on 27 semiconductors to which it gave under 1 eV, HSE06 missed the measured gap by 0.2 eV on average."}}, "run_times": {"this_property": ["HSE06 single point with band energies (26 atoms, 30 k-points, bands at 2 k-points): 45 s on 32 vCPUs (AMD EPYC).", "r²SCAN+SOC single point with band energies (26 atoms, 24 k-points, with a search for the band edges over many further k-points): 30 s on 16 vCPUs (AMD EPYC).", "Together these used 32 vCPU-minutes.", "Of these, the runs added for a study of the band edges with spin–orbit coupling (methods run: r²SCAN+SOC) used 8.0 vCPU-minutes.", "A calculation may also rest on runs that weren't added for it."]}}